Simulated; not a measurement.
{"material": "GaN with Y on 4.17% of the cation sites, stress-free", "series": ["GaN with 2 X on cation sites, in a cell of 48 formula units, stress-free: the element X changes", "Wurtzites with 2 Y on cation sites, in a cell of 48 formula units, stress-free: the host changes", "GaN with n Y on cation sites, in a cell of 48 formula units, stress-free: the number n changes"], "method": "Plane-wave PAW DFT in our DFT code, with static nuclei, in a neutral periodic cell of 48 formula units, Ga46Y2N48. Structures were searched with the learned potential PET-MAD, which also proposed the steps, and relaxed on r²SCAN+rVV10's forces at the k-point (¼, ¼, ¼). Values in r²SCAN, PBEsol and LDA are each relaxed again in that functional, on its own lattice, and HSE06's are single points on the r²SCAN+rVV10 structures. Energies, gaps and charges are taken on four k-points that include Γ, after a search for lower electronic states, which also tries spin in the main method, and in the others if the gap is narrow. A gap is between the last filled and the first empty level there, a defect's included. The smooth cutoff is centred at 570 eV, or 510 eV in HSE06. The cell's size and c/a are free, and it keeps its hexagonal shape. The cations are in one fixed quasi-random arrangement. Coordinations are Hoppe's effective ones, with their weighted bond lengths. The dopants' and vacancies' sites aren't searched again in the reversed state, so it can differ in energy. Uniform reversal is a climbing elastic band on which the columns of atoms along c are held in step. The atoms are otherwise free. A barrier is its top over the starting state. That top wasn't tested for a second unstable direction, so a lower way may lie beside it. The polarisation is half the charge that a reversal moves along c, by Berry phases. Those phases, and the images' and the reversed state's energies, are at (¼, ¼, ¼). The steepest slope is the field along c at which the band's own path would run downhill throughout. Nothing is relaxed in a field, so it only estimates the intrinsic coercive field. Real films switch by nuclei and moving walls, at lower fields. The free path holds no atoms, and its barrier depends on the cell's size. It was searched with PET-MAD, on which its way between the saddles rests. The other methods have only the saddle that is highest in the main one.", "known_errors": ["The checks against measurements give mean differences, for r²SCAN+rVV10 unless another method is named. Our marks were set beforehand. A value's is in brackets, and changes between compositions or stresses have to be within 50% of their size, with 80% going the right way.", "The polarisation, against the remanent one of AlScN, AlBN, AlYN, AlGdN, GaScN and ZnMgO films: 7% off on 15 values (mark 10%); the changes are 37% off; 6 of 6 go the right way. This met our marks.", "The steepest slope of a uniform reversal's energy against its polarisation, in stress-free cells, against alloy films' coercive fields: 4.0 times as large on 9 values (mark 50%). This missed our marks. In clamped AlScN it's 6 times. Films switch by nuclei and moving walls.", "That slope's relative changes, against those of coercive fields: the changes are 39% off; 12 of 14 go the right way. This met our marks.", "Barriers have no measured values. Other dopants weren't checked, nor the effects of vacancies.", "VASP's r²SCAN+rVV10 differs by 1% on 6 barriers (of 228 meV per formula unit on average).", "In undoped crystals, on 24 barriers (of 409 meV per formula unit on average), the differences from the RPA are 3% for r²SCAN+rVV10, 4% for r²SCAN, 8% for PBEsol, 4% for LDA and 2% for HSE06.", "The free path is searched twice, the second time harder, and the lower sound one is kept. ", "Our DFT code warns that the Berry phases' mesh is coarse, but 2×2×4 k-points changed 7 polarisations by 0.2% at most.", "Another quasi-random arrangement of the dopants changed 12 uniform barriers by 4% on average, and 19 meV per formula unit at most."], "starting_state": {"r²SCAN+rVV10": {"a_A": 3.202, "c_A": 5.199, "c_over_a": 1.623, "mean_u": 0.3776, "least_and_most_buckling_of_a_column_A": [0.5, 0.67], "volume_per_cation_site_A3": 23.09, "by_element": {"Ga": {"coordination": 4.0, "bond_A": 1.948, "bader_charge_e": 1.66}, "Y": {"coordination": 4.0, "bond_A": 2.19, "bader_charge_e": 2.0}, "N": {"coordination": 3.9, "bond_A": 1.952, "bader_charge_e": -1.68}}}, "gap_eV": {"r²SCAN+rVV10": 2.38, "HSE06": 3.26}}, "uniform_reversal": {"by the layered hexagonal structure": {"motion": "Each buckled layer flattens, and buckles the other way.", "barrier_meV_per_formula_unit": {"r²SCAN+rVV10": 454.6, "r²SCAN": 460.6, "PBEsol": 431.1, "LDA": 448.0, "HSE06": 455.3}, "polarisation_uC_per_cm2": {"r²SCAN+rVV10": 131.3, "r²SCAN": 130.6, "PBEsol": 130.9, "LDA": 133.6}, "steepest_slope_as_a_field_there_and_back_MV_per_cm": {"r²SCAN+rVV10": [38.8, 38.6], "r²SCAN": [37.3, 37.3], "PBEsol": [37.3, 37.3], "LDA": [39.0, 39.0]}, "reversed_state's_energy_meV_per_formula_unit": {"r²SCAN+rVV10": 0.0, "r²SCAN": 0.0, "PBEsol": 0.0, "LDA": 0.0}, "r²SCAN+rVV10": {"anions'_mean_travel_against_the_cations_A": 1.273, "effective_charge_of_an_anion_over_that_travel_e": -2.97, "images": {"charge_switched_uC_per_cm2": [0.0, 6.6, 17.4, 35.1, 61.5, 94.5, 131.3, 167.8, 200.9, 227.4, 245.1, 255.9, 262.5], "energy_meV_per_formula_unit": [0.0, 21.8, 82.0, 174.2, 295.8, 408.8, 455.2, 409.1, 296.1, 174.2, 81.7, 21.7, 0.0], "largest_force_left_eV_per_A": 0.08}}, "top": {"r²SCAN+rVV10": {"a_A": 3.332, "c_A": 4.705, "c_over_a": 1.412, "mean_u": 0.5, "least_and_most_buckling_of_a_column_A": [0.0, 0.0], "volume_per_cation_site_A3": 22.62, "by_element": {"Ga": {"coordination": 3.5, "bond_A": 1.944, "bader_charge_e": 1.7}, "Y": {"coordination": 4.5, "bond_A": 2.21, "bader_charge_e": 1.99}, "N": {"coordination": 3.5, "bond_A": 1.949, "bader_charge_e": -1.71}}}, "gap_eV": {"r²SCAN+rVV10": 1.83, "HSE06": 2.65}}}}, "lowest_free_path_found": {"search": "PET-MAD relaxed 10 paths, towards 1 reversed state. The one that was kept, by its r²SCAN+rVV10 top, began as the route by the layered hexagonal structure, taken by single columns. It has 20 high summits in PET-MAD, of which r²SCAN+rVV10 refined 1.", "barrier_meV_per_formula_unit": {"r²SCAN+rVV10": 112.3, "r²SCAN": 105.7, "PBEsol": 105.4, "LDA": 113.4, "HSE06": 102.0}, "r²SCAN+rVV10": {"barrier_eV_per_cell": 5.39, "barrier_over_the_lowest_uniform_one": 0.25, "columns_at_the_top": {"under a fifth of the way": 13, "on their way": 1, "over four fifths of the way": 10}}, "top": {"r²SCAN+rVV10": {"a_A": 3.211, "c_A": 5.308, "c_over_a": 1.653, "mean_u": 0.4829, "least_and_most_buckling_of_a_column_A": [-0.71, 0.71], "volume_per_cation_site_A3": 23.7, "by_element": {"Ga": {"coordination": 3.9, "bond_A": 1.944, "bader_charge_e": 1.66}, "Y": {"coordination": 4.0, "bond_A": 2.192, "bader_charge_e": 2.01}, "N": {"coordination": 3.9, "bond_A": 1.948, "bader_charge_e": -1.68}}}, "gap_eV": {"r²SCAN+rVV10": 2.16, "HSE06": 3.03}}}, "changes": {"from": "GaN, stress-free", "the barrier to uniform reversal by the layered hexagonal structure, in meV per formula unit": {"r²SCAN+rVV10": -35.6, "r²SCAN": -34.8, "PBEsol": -37.0, "LDA": -39.0, "HSE06": -34.4, "methods_agree_on_the_sign": "yes"}, "the barrier on the lowest free path found, in meV per formula unit": {"r²SCAN+rVV10": -13.9, "r²SCAN": -14.3, "PBEsol": -13.1, "LDA": -13.2, "HSE06": -14.4, "methods_agree_on_the_sign": "yes"}, "the polarisation that reverses by the layered hexagonal structure, in μC/cm²": {"r²SCAN+rVV10": -2.9, "r²SCAN": -2.9, "PBEsol": -2.8, "LDA": -3.0, "methods_agree_on_the_sign": "yes"}}, "r²SCAN+rVV10_structure_at_the_top_by_the_layered_hexagonal_structure": {"cell_A": [[9.997, 0.0, 0.0], [0.0, 11.544, 0.0], [0.0, 0.0, 9.41]], "fractional_positions": {"Ga": "0.0010 0.0011 0.9675; 0.1659 0.2523 0.9676; 0.0034 0.1674 0.2178; 0.1661 0.4196 0.2179; 0.9968 0.0002 0.4710; 0.1639 0.2580 0.4712; 0.0008 0.1670 0.7209; 0.1660 0.4185 0.7207; 0.9992 0.4996 0.9679; 0.1663 0.7484 0.9666; 0.0032 0.6665 0.2178; 0.1639 0.9138 0.2149; 0.9966 0.4993 0.4710; 0.1617 0.7439 0.4720; 0.9990 0.6655 0.7212; 0.1640 0.9146 0.7231; 0.3319 0.0010 0.9676; 0.5001 0.2498 0.9677; 0.3303 0.1704 0.2155; 0.4976 0.4110 0.2178; 0.5024 0.2557 0.4710; 0.3326 0.1706 0.7229; 0.4999 0.4169 0.7210; 0.3335 0.5000 0.9676; 0.4976 0.7504 0.9645; 0.3290 0.6669 0.2184; 0.4980 0.9205 0.2137; 0.3336 0.5005 0.4711; 0.5020 0.7461 0.4751; 0.3327 0.6659 0.7205; 0.5024 0.9162 0.7243; 0.6673 0.0007 0.9683; 0.8340 0.2482 0.9680; 0.6664 0.1661 0.2176; 0.8361 0.4087 0.2176; 0.6710 0.9997 0.4704; 0.8339 0.2471 0.4708; 0.6665 0.1666 0.7211; 0.8341 0.4143 0.7212; 0.6674 0.4960 0.9659; 0.8360 0.7520 0.9657; 0.8383 0.9227 0.2168; 0.6697 0.4963 0.4733; 0.8360 0.7528 0.4739; 0.6680 0.6657 0.7211; 0.8337 0.9182 0.7222", "Y": "0.3324 0.0011 0.4701; 0.6676 0.6655 0.2187", "N": "0.0033 0.0039 0.2146; 0.1657 0.2534 0.2154; 0.0029 0.1664 0.4728; 0.1638 0.4221 0.4664; 0.0008 0.0007 0.7240; 0.1654 0.2529 0.7233; 0.0005 0.1675 0.9660; 0.1671 0.4187 0.9723; 0.9971 0.5002 0.2160; 0.1662 0.7478 0.2153; 0.9967 0.6628 0.4742; 0.1480 0.9053 0.4674; 0.9995 0.4991 0.7228; 0.1658 0.7489 0.7232; 0.9992 0.6659 0.9647; 0.1665 0.9154 0.9708; 0.3301 0.0035 0.2137; 0.4981 0.2466 0.2155; 0.3324 0.1879 0.4730; 0.5019 0.4200 0.4732; 0.3320 0.0004 0.7244; 0.5017 0.2502 0.7232; 0.3322 0.1678 0.9654; 0.4983 0.4164 0.9656; 0.3351 0.5005 0.2220; 0.4818 0.7592 0.2157; 0.3326 0.6673 0.4749; 0.5182 0.9074 0.4731; 0.3328 0.4992 0.7167; 0.5005 0.7489 0.7238; 0.3327 0.6652 0.9639; 0.4995 0.9178 0.9650; 0.6674 0.9993 0.2139; 0.8362 0.2446 0.2224; 0.6649 0.1661 0.4667; 0.8342 0.4132 0.4734; 0.6673 0.0015 0.7249; 0.8329 0.2480 0.7165; 0.6672 0.1675 0.9720; 0.8346 0.4137 0.9655; 0.6676 0.4787 0.2158; 0.8520 0.7613 0.2213; 0.6699 0.6632 0.4751; 0.8338 0.9188 0.4735; 0.6678 0.4988 0.7234; 0.8335 0.7513 0.7180; 0.6680 0.6662 0.9644; 0.8341 0.9177 0.9656"}}, "run_times": ["one route's r²SCAN+rVV10 relaxations and elastic bands in our DFT code, with starts and steps from PET-MAD (96 atoms): 890 s on 4 vCPUs (AMD EPYC).", "a search for paths with PET-MAD, and its r²SCAN+rVV10 saddles in our DFT code (96 atoms): 2,720 s on 8 vCPUs (AMD EPYC).", "a search for paths with PET-MAD, and its r²SCAN+rVV10 saddles in our DFT code (96 atoms): 4,453 s on 16 vCPUs (AMD EPYC).", "r²SCAN+rVV10 single points in our DFT code, with a search for lower electronic states and Bader charges (96 atoms): 605 s on 8 vCPUs (AMD EPYC).", "the phases, bands and saddle relaxed again in r²SCAN, in our DFT code, with steps from PET-MAD (96 atoms): 637 s on 4 vCPUs (AMD EPYC).", "r²SCAN single points in our DFT code, with a search for lower electronic states (96 atoms): 300 s on 8 vCPUs (AMD EPYC).", "the phases, bands and saddle relaxed again in PBEsol, in our DFT code, with steps from PET-MAD (96 atoms): 472 s on 4 vCPUs (AMD EPYC).", "PBEsol single points in our DFT code, with a search for lower electronic states (96 atoms): 123 s on 8 vCPUs (AMD EPYC).", "the phases, bands and saddle relaxed again in LDA, in our DFT code, with steps from PET-MAD (96 atoms): 440 s on 4 vCPUs (AMD EPYC).", "LDA single points in our DFT code, with a search for lower electronic states (96 atoms): 122 s on 8 vCPUs (AMD EPYC).", "HSE06 single points in our DFT code, with a search for lower electronic states (96 atoms): 59 s on one H100.", "r²SCAN+rVV10 single points in our DFT code, with a search for lower electronic states and Berry phases (96 atoms): 385 s on 8 vCPUs (AMD EPYC).", "r²SCAN single points in our DFT code, with a search for lower electronic states and Berry phases (96 atoms): 354 s on 8 vCPUs (AMD EPYC).", "PBEsol single points in our DFT code, with a search for lower electronic states and Berry phases (96 atoms): 108 s on 8 vCPUs (AMD EPYC).", "LDA single points in our DFT code, with a search for lower electronic states and Berry phases (96 atoms): 87 s on 8 vCPUs (AMD EPYC)."]}